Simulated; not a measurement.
{"formula": "ZnS", "space_group": "F-43m", "property": "relaxed structure and ground state", "method": {"name": "SCAN", "program": "VASP 6.6.1", "in_general": "The crystal is relaxed with density functional theory in VASP, a plane-wave PAW code, using SCAN, a meta-GGA functional, with spin. DFT starts from a learned potential's guess (PET-MAD or PET-OMat) where that lies near the starting structure, and from the starting structure too where the guess goes far. A few collinear magnetic orders are tried wherever a moment survives, and the relaxation keeps the starting symmetry unless such an order lowers it. All this is at 0 K, for perfectly ordered crystals, without zero-point energy, spin–orbit coupling, a Hubbard U or long-range dispersion forces. VASP gives the energies, forces and stresses, and our own optimiser moves the atoms and the cell, with the stress corrected for the finite cutoff."}, "values": {"volume_Å3_per_atom": 19.4, "density_g_per_cm3": 4.17, "formation_energy_eV_per_atom": -0.951, "band_gap_eV": 2.68, "least_direct_gap_eV": 2.68, "magnetic_order": "none"}, "structure": {"cell": {"a": 5.374}, "sites": [["Zn", "4a", 0, 0, 0], ["S", "4c", 0.25, 0.25, 0.25]], "relaxed_in": "SCAN", "starting_structure": "a measured one from the Crystallography Open Database", "before_relaxation": {"space_group": "F-43m", "cell": {"a": 5.409}, "sites": [["Zn", "4a", 0, 0, 0], ["S", "4c", 0.25, 0.25, 0.25]]}}, "measured": ["Measured at an unlisted temperature: a = 5.409 Å (Skinner, American Mineralogist 46, 1399, 1961; COD 9000107). The relaxed volume is 1.9% smaller."], "notes_on_the_results": {"notes": ["Relaxed ZnS: space group F-43m, 2 atoms in the primitive cell, 19.40 Å³ per atom, 4.17 g/cm³", "Neighbours: Zn has 4 S at 2.33 Å [ZnS₄ tetrahedron]. S has 4 Zn at 2.33 Å. The shortest Zn–Zn distance is 3.80 Å.", "Formation energy: −0.951 eV per atom, from hcp Zn (space group P6_3/mmc) and orthorhombic S₈ (space group Fddd).", "Magnetism: no moments survive from a start with parallel spins.", "Band gap (SCAN): 2.68 eV, direct, at Γ."]}, "run_times": {"this_calculation": ["VASP, SCAN single point, 2 runs (2 atoms): 21 s (5×5×5 k-mesh, spin-polarised, light settings) and 38 s (8×8×8 k-mesh) on 4 vCPUs (Intel Xeon).", "The learned potential PET-OMat, finite-difference Hessian to precondition DFT's relaxation (2 atoms): 7 s on 4 vCPUs (Intel Xeon).", "VASP, SCAN relaxation (2 atoms, 5×5×5 k-mesh, 3 steps): 65 s on 4 vCPUs (Intel Xeon).", "VASP, SCAN single point with band energies (2 atoms, 6×6×6 k-mesh, bands at 70 k-points): 84 s on 4 vCPUs (Intel Xeon).", "Together these used 14 vCPU-minutes."]}}